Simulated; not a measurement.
{"formula": "Am(IO3)3", "space_group": "P2_1/c", "property": "orbital make-up of the electronic states", "method": {"name": "r²SCAN, with Löwdin's projections of the states", "program": "our DFT code", "known_error": "In our tests on 61 crystals, our DFT code and VASP agreed within 0.05 eV on a centre and 1 point on a share nine times in ten, but another choice of orbitals often changes a share by 10 to 60% of itself, and typically moves a centre by 0.1 eV, or by 0.3 for an early metal's d and 0.7 for a metal's p."}, "notes": ["Our DFT code projects the states on free atoms' orbitals, made orthogonal by Löwdin's method, and our own script averages over energy, so counts and shares are approximate.", "A shell's centre is the mean energy of the middle 80% of its filled states, over all its element's atoms, and its marks are the means around their 10% and 90% points. Its count includes its share of the bonds, so a formally empty shell has one too.", "What a shell has below the lowest energy that is counted, as in the 2s bands of N, O and F, is left out, so its count can be short.", "Energies are from the valence-band top, and states are counted down to −12 eV. A shell may have gaps between its marks, so its centre is a mean and needn't be a level. Weight in a distant band can pull a mark far out, and the centre too.", "In reality the 5f states of Am are much changed by spin–orbit coupling and by correlation, which are left out, so their figures are only a rough guide.", "The shares of the highest filled and the lowest empty state are means over any states that are degenerate with them. Those within 0.3 eV can differ, since a flatter band nearby can outweigh that state.", "The rest of the states lies in shells that aren't named, such as most elements' outer s, or in no orbital, as between the atoms. Most metals' empty p shells aren't projected on, so their neighbours' counts and shares take in part of that weight.", "The d shell of Am is wide enough to take in part of the neighbours' states, so its weight in the filled states can be too high.", "These states are calculated without spin–orbit coupling, which would split I 5p.", "The remaining notes are on the crystal's structure and ground state.", "Nearly all the compounds of Am from which the hull is built are copies of like elements' compounds, so a missing competing phase is likelier than usual.", "A partly filled 5f shell has several states in r²SCAN, and a calculation can end in one that is up to 0.1 eV per atom above the lowest, with another gap and another ranking of the magnetic orders. In our tests against measurement, r²SCAN bound trivalent americium too weakly, by about 0.8 eV for each Am atom, and tetravalent by 0.4. So it can make americium divalent where it really isn't.", "The ground state's moments on americium are the spins alone, without the orbital moments that spin–orbit coupling brings. In trivalent americium, the usual kind, the orbital moment cancels the spin, so americium may really have no moment.", "r²SCAN puts the filled 5f levels of americium too high and the empty ones too low, so the real gap may be much wider than r²SCAN's, as it was by 1.5 to 2 eV in our tests of three dioxides.", "The ground state's band edges weren't searched for again with spin–orbit coupling, so its gap with that may be too wide. The ground state's two gaps alone don't show whether spin–orbit coupling has inverted the bands.", "With spin–orbit coupling a gap in r²SCAN is usually too narrow, unless the bands are inverted, so it needn't be nearer the real one than the gap without.", "r²SCAN can choose the wrong magnetic order, or give one to a crystal that really has none."], "caution": "The crystal's structure or ground state is in some doubt; see the notes after the results.", "values": {"filled_shells": {"Am 6d": {"electrons_per_atom": 1.1, "centre_eV": -4.87, "lower_mark_eV": -7.3, "upper_mark_eV": -2.8}, "Am 5f": {"electrons_per_atom": 6.1, "centre_eV": -0.49, "lower_mark_eV": -2.1, "upper_mark_eV": -0.1}, "I 5p": {"electrons_per_atom": 2.1, "centre_eV": -6.53, "lower_mark_eV": -7.4, "upper_mark_eV": -3.9}, "O 2p": {"electrons_per_atom": 4.8, "centre_eV": -3.78, "lower_mark_eV": -6.9, "upper_mark_eV": -2.3}}, "shares_within_0.3_eV_of_the_valence_band_top_percent": {"Am 5f": 91, "O 2p": 6, "I 5p": 1, "the rest": 2}, "shares_within_0.3_eV_of_the_conduction_band_bottom_percent": {"Am 5f": 90, "O 2p": 6, "I 5p": 1, "Am 6d": 1, "the rest": 2}, "shares_of_the_highest_filled_state_percent": {"Am 5f": 88, "O 2p": 10, "Am 6d": 1, "the rest": 2}, "shares_of_the_lowest_empty_state_percent": {"Am 5f": 90, "O 2p": 5, "I 5p": 3, "Am 6d": 1, "the rest": 2}, "other_spins_edge_below_the_valence_band_top_eV": 1.89, "other_spins_edge_above_the_conduction_band_bottom_eV": 1.54, "top_and_bottom_have_opposite_spins": false}, "structure": {"cell": {"a": 7.242, "b": 8.634, "c": 13.559, "beta": 99.94}, "sites": [["Am", "4e", 0.1758, 0.2421, 0.1444], ["I", "4e", 0.1727, 0.7077, 0.1129], ["I", "4e", 0.2696, 0.0184, 0.8902], ["I", "4e", 0.3268, 0.5422, 0.8597], ["O", "4e", 0.0228, 0.523, 0.3855], ["O", "4e", 0.0282, 0.1725, 0.4838], ["O", "4e", 0.148, 0.6898, 0.8257], ["O", "4e", 0.1613, 0.5307, 0.1838], ["O", "4e", 0.2409, 0.2051, 0.8269], ["O", "4e", 0.3207, 0.0729, 0.0206], ["O", "4e", 0.3381, 0.029, 0.2348], ["O", "4e", 0.3611, 0.6623, 0.046], ["O", "4e", 0.4748, 0.1694, 0.6325]], "relaxed_in": "r²SCAN", "starting_structure": "a measured one from the Crystallography Open Database"}, "ground_state": {"method": "r²SCAN", "program": "our DFT code", "energy_above_hull_meV_per_atom": 0, "magnetic_order": "ferromagnetic", "kind_of_order_is_decided_in_this_method": false}, "notes_on_the_results": {"notes": ["The remaining notes are on the crystal's structure and ground state.", "One structure of this formula that might lie lower, AmI₃O₉ (a second form in space group P2_1/c, with 52 atoms in its primitive cell), went uncalculated, so the energy above the hull may be too low.", "The magnetic order is undecided, since the lowest states are too close to rank with confidence."]}, "run_times": {"this_property": ["Our DFT code, r²SCAN single point with density of states (52 atoms, 48 k-points, 280-point k-mesh for the density of states, spin-polarised): 9.6 min on 16 vCPUs (AMD EPYC)."]}}